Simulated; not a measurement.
{"formula": "NaInPo2", "space_group": "I4/mcm", "property": "refractive index and optical absorption", "method": {"name": "r²SCAN+rVV10 by independent particles, moved to HSE06's gap, without excitons, local fields, phonons or spin–orbit coupling", "program": "dft", "known_error": "In our test on PbTe, whose gap spin–orbit coupling nearly closes, this method falsely made it a solar cell of 28% efficiency."}, "notes": ["If p, d or f levels of Po form a band edge, spin–orbit coupling mixes them, which can brighten a weak or forbidden transition, though not one that parity forbids, and can shrink the spread between polarisations.", "The onsets share the error of HSE06's gap. We have no test against measurement on compounds of Po or At, and in our tests on 56 of Tl, Pb or Bi, HSE06 without spin–orbit coupling missed the measured gap by 0.5 eV on average, and was usually too wide.", "Coordinates of k are in the reciprocal axes of the conventional cell.", "The remaining notes are on the crystal's structure and ground state.", "Nearly all the compounds of Po from which the hull is built are copies of like elements' compounds, so a missing competing phase is likelier than usual.", "The ground state's two gaps alone don't show whether spin–orbit coupling has inverted the bands.", "Without spin–orbit coupling, the gap in r²SCAN+rVV10 of a compound of Pb, Bi or Po can be far wider than the real one, as it is in PbTe and Bi₂Te₃.", "With spin–orbit coupling a gap in r²SCAN+rVV10 is usually too narrow, unless the bands are inverted, so it needn't be nearer the real one than the gap without."], "caution": "Some of these results are doubtful; see the notes after them.", "values": {"refractive_index_at_long_wavelengths": 3.31, "electronic_permittivity": 11.0, "refractive_index_at_589_nm": 4.44, "refractive_index_at_589_nm_by_polarisation": {"across c": 4.06, "along c": 5.2}, "birefringence_at_long_wavelengths": 0.44, "birefringence_at_589_nm": 1.144, "abbe_number": null, "onset_of_direct_absorption_at_1_per_μm_eV": 1.45, "onset_above_band_gap_eV": 0.67, "onset_of_direct_absorption_at_10_per_μm_eV": 1.93, "direct_absorption_at_589_nm_per_μm": 27, "efficiency_of_an_ideal_solar_cell_0.5_μm_thick_by_direct_absorption_percent": 13.8}, "structure": {"cell": {"a": 8.48, "c": 7.331}, "sites": [["Na", "4a", 0, 0, 0.25], ["In", "4b", 0, 0.5, 0.25], ["Po", "8h", 0.1893, 0.6893, 0]], "relaxed_in": "r²SCAN+rVV10", "starting_structure": "a guess, made by putting other elements into another crystal's structure, with its cell estimated from like compounds, by learned potentials and a fit to DFT's volumes"}, "ground_state": {"method": "r²SCAN+rVV10", "program": "dft", "energy_above_hull_meV_per_atom": 0, "magnetic_order": "none"}, "notes_on_the_results": {"notes": ["Spin–orbit coupling takes much of HSE06's gap, so this spectrum, which lacks it, may be far from the real one.", "Every transition is moved up by 0.33 eV, which makes the least direct gap 0.97 eV, as in HSE06. The band gap in HSE06 is 0.78 eV, and without phonons nothing is absorbed between the two.", "The transition across r²SCAN+rVV10's least direct gap, at the zone-boundary point k = (1, 0, 0), is forbidden or nearly so: its Kane energy 2|p|²/m is under 0.01 eV. The first transition at that point whose mean Kane energy is 1 eV or more lies 0.97 eV higher.", "Direct absorption that is under 1 per μm, but can still matter in a thick piece, begins at the least direct gap of 0.97 eV.", "Some polarisation reaches 1 per μm at 1.40 eV, and at 1.56 eV all of them do, a spread of 0.16 eV. By axis, it is first reached at 1.56 eV across c and 1.40 eV along c.", "Up to 8 eV, the mean ε₂, smoothed by 0.1 eV, has peaks of 16 at 2.8 eV and 12 at 4.1 eV.", "Light of 589 nm lies above the direct gap, so the index there is the real part of a complex one, which we haven't tested and which can change fast with the wavelength. The mean index doesn't rise from 656 nm to 486, where it is 4.53 and 4.06, so it has no Abbe number.", "Sunlight (AM1.5G) offers 55.8 mA/cm² above the band gap of 0.78 eV, of which a film 500 nm thick on a mirror, with no reflection at its front, absorbs 31.0 by direct transitions. With only the radiative loss of a perfect absorber with that gap, a film's efficiency would be 13.8%.", "Spin–orbit coupling, which is left out, narrows the least direct gap by 0.59 eV, and may move the onsets by as much. A solar cell's efficiency could be far from this one.", "Spin–orbit coupling may invert these bands, which would make this spectrum's edge false."]}, "run_times": {"this_property": ["HSE06 single point with band energies (8 atoms, 4×4×4 k-mesh, bands at 4 k-points): 66 s on 16 vCPUs (Intel Xeon).", "r²SCAN+rVV10 single point with independent-particle optics, 2 runs (8 atoms, 5×5×5 k-mesh): 28 s (1 k-point for the optics, 14 empty bands) and 4.0 min (46 empty bands, k·p interpolation between the k-points) on 4 vCPUs (Intel Xeon).", "Together these used 36 vCPU-minutes."]}}